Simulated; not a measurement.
{"material": "amorphous SiO₂/largely crystalline HfO₂ with an oxide layer of 50% Ge and 50% Rb, at 3.6×10¹⁴ cations/cm²", "family": "thinner and thicker dipole layers between amorphous silica and largely crystalline hafnia", "design": {"dopant": "Rb", "codopant": "Ge", "share": 50, "cations": 4}, "added_cations_1e14_per_cm2": {"Ge": 1.81, "Rb": 1.81}, "method": "Learned potentials made this structure. NEP89 quenched the two films, and PET-MAD relaxed them, and then, with every mass set to 25 u, melted the middle of the stack at 5000 K, held it at 3200 K for 4.5 ps, cooled it to 1400 K in 9 ps and then to 100 K, and relaxed it. r²SCAN at 500 eV (PAW, Γ point, dipole correction) then relaxed it for up to 12 steps, towards 0.12 eV/Å. Atoms tagged 0 stayed where the potentials put them, and those tagged 2 moved as one body. The undoped stacks' and crystalline oxides' values were calculated beforehand in the DFT code, with the same PAW files. A threshold shift is the vacuum step of a blank, which is the same stack with a layer of HfO₂, less this stack's. The blank's layer has as many cations as this one. What HSE06 adds to the blank is taken from a blank with eight. No cell was tested for whether bonds still join the silica to the hafnia.", "check_against_measurements": "At this dose the method failed its check. With La, Al and Y, mean shifts from the blank were 0.165 V off, where predicting no shift gives 0.166, though the three came out in the measured order. From the stack with no layer, which wasn't the check's zero, they were 0.05 V off. The measured values were interpolated or scaled from other doses, and the other elements and quantities are unchecked at this one. No measured shift was compared for Ge. No measured shift was compared for Rb.", "limits": "There is no silicon channel, gate metal or fixed charge, and the layer was put at the interface by hand. The potentials have no explicit long-range electrostatics. PET-MAD's energies favour large dipoles more than r²SCAN's do, so it probably exaggerates differences between layers. The slab's free faces can set its gap. The melt's height is fixed by an assumed volume for each oxide, which the added thickness mostly repeats.", "note": "This is one small glass. Its step scatters from glass to glass by 0.6 to 1.2 V, depending on the layer, so only the mean of many is a prediction. A state's shares are as the DFT code divides it among the atoms, and another division would give other shares.", "zero_of_the_shifts": "The blank only adds HfO₂ to HfO₂, which should shift nothing, yet its vacuum step lies 0.21 ± 0.05 V from that of the stack with no layer, for an unknown cause. So the zero of these shifts is unsure by about that much, and those from the blank were mostly more negative than the measured ones.", "threshold_shift_of_all_cells_V": {"mean": -0.811, "standard_error": 0.086, "cells": 125, "mean_from_the_stack_with_no_layer": -0.596}, "r2SCAN": {"vacuum_step_hafnia_less_silica_eV": 0.202, "slab_gap_eV": 3.903, "highest_filled_state_shares": {"O": 0.95, "Si": 0.0, "Hf": 0.04, "Rb": 0.0, "Ge": 0.0}, "lowest_empty_state_shares": {"O": 0.67, "Si": 0.19, "Hf": 0.05, "Rb": 0.04, "Ge": 0.04}, "threshold_shift_V": -1.593, "largest_force_left_eV_per_angstrom": 0.08, "dopants": {"Ge": {"effective_coordination_number": 3.92, "oxygen_bond_angstrom": 1.751, "share_of_its_oxygens_on_Si": 0.62, "share_of_its_oxygens_on_Hf": 0.38}, "Rb": {"effective_coordination_number": 7.14, "oxygen_bond_angstrom": 3.022, "share_of_its_oxygens_on_Si": 0.76, "share_of_its_oxygens_on_Hf": 0.53}}, "Si_O_Si_bridges": 40, "oxygens_on_one_Si": 16, "O_O_bonds": 0}, "structure_from_the_learned_potentials": {"cell_angstrom": [10.5, 10.5, 29.0], "elements": "O O O O O O O O O O Si O O Si O Si O Si Si Si O O Si O Si Si O O O O O O O O O Si Si Si Si O O O O Si Si Si Si O O O O O O Si O Si Si Si O Si Si O O O Si O O O O O O O O O Hf O O Hf O O O O Hf Hf O Hf Hf O O O O O O O Hf Hf Hf O O O Hf O O O O Hf O O O O O Hf Hf O O O O Hf O O O Hf Hf O O Hf Hf O O O Hf O Hf O O Hf Hf O Hf O Hf O O O Rb Ge Rb O O Ge O O O", "tags": "111111010110011001101100110001111110100000001100101011010100010101000000212212122222111121121111122112211112221212222211212122112222211111212211111111111", "positions_angstrom": [[1.326, 4.565, 12.044], [5.943, 4.982, 13.605], [9.173, 9.846, 11.131], [1.057, 0.433, 10.604], [9.581, 5.405, 11.571], [9.633, 3.652, 13.482], [4.453, 9.65, 7.233], [9.638, 1.486, 15.232], [8.537, 1.467, 6.784], [8.279, 7.396, 10.788], [4.638, 5.423, 12.709], [7.376, 3.233, 5.471], [0.946, 4.693, 7.473], [2.414, 3.566, 12.759], [5.772, 0.28, 11.15], [6.876, 3.673, 9.394], [5.668, 2.308, 6.996], [6.468, 3.036, 17.723], [1.148, 2.066, 10.708], [7.638, 4.477, 6.512], [7.416, 4.818, 10.388], [6.99, 2.124, 9.858], [7.037, 1.801, 6.256], [3.736, 7.984, 9.292], [9.067, 2.918, 14.81], [10.222, 10.233, 9.999], [4.227, 7.091, 6.885], [0.634, 2.072, 7.064], [2.06, 8.692, 7.366], [0.115, 8.836, 15.507], [7.904, 5.932, 17.801], [4.661, 6.041, 11.18], [8.381, 0.797, 17.828], [10.219, 2.716, 11.177], [3.895, 4.028, 12.426], [10.15, 5.696, 7.496], [8.572, 8.555, 11.922], [1.544, 3.213, 7.802], [5.978, 0.838, 9.643], [6.539, 0.26, 5.879], [0.088, 8.867, 9.198], [5.784, 6.479, 8.861], [7.687, 3.846, 8.01], [4.573, 2.698, 8.122], [5.771, 9.423, 12.054], [4.964, 7.169, 10.069], [0.469, 8.68, 7.616], [9.09, 5.178, 6.371], [5.684, 8.322, 10.872], [5.279, 3.87, 9.036], [4.641, 9.318, 13.198], [10.352, 9.984, 6.841], [2.213, 2.168, 11.932], [10.464, 9.078, 17.101], [9.738, 0.863, 8.971], [10.268, 4.065, 12.092], [5.798, 6.813, 7.254], [8.652, 5.878, 10.363], [4.536, 1.378, 9.078], [9.944, 0.983, 7.371], [3.575, 8.362, 7.703], [7.25, 9.091, 12.675], [6.461, 5.6, 6.425], [1.958, 3.519, 14.264], [6.073, 9.755, 7.096], [5.904, 4.106, 16.584], [9.519, 5.755, 8.99], [6.605, 8.215, 6.944], [3.15, 3.108, 7.461], [6.627, 10.364, 8.511], [1.504, 2.949, 9.39], [10.481, 7.232, 7.099], [4.674, 1.486, 21.712], [9.731, 8.088, 12.952], [1.171, 8.207, 23.101], [1.169, 9.461, 21.518], [0.157, 2.711, 18.976], [6.42, 5.623, 22.001], [6.427, 5.981, 19.996], [1.174, 6.736, 21.714], [6.42, 4.248, 23.471], [8.167, 9.463, 21.518], [9.921, 5.624, 22.001], [4.673, 2.956, 23.103], [2.921, 8.027, 16.143], [1.189, 4.35, 19.367], [9.938, 1.933, 17.338], [6.644, 8.568, 18.769], [8.171, 6.739, 21.711], [2.7, 5.712, 19.792], [2.98, 0.559, 19.855], [1.174, 4.21, 21.521], [8.403, 7.125, 15.306], [6.339, 0.578, 19.916], [4.272, 8.002, 14.772], [2.669, 6.837, 17.843], [3.543, 3.174, 16.733], [2.923, 1.808, 23.529], [2.92, 4.249, 23.479], [3.092, 5.053, 16.389], [7.988, 4.771, 19.328], [9.916, 1.809, 23.528], [2.923, 7.06, 23.529], [6.139, 3.438, 19.284], [8.932, 8.791, 17.6], [7.37, 7.559, 16.981], [3.238, 3.152, 18.801], [6.42, 9.5, 23.476], [8.171, 1.491, 21.703], [4.671, 6.738, 21.71], [0.919, 8.188, 18.093], [9.918, 0.373, 22.002], [5.091, 7.584, 19.612], [6.42, 7.057, 23.528], [9.921, 7.059, 23.527], [4.677, 9.462, 21.516], [4.668, 4.211, 21.52], [2.92, 0.374, 22.001], [0.587, 6.207, 14.574], [9.726, 3.815, 16.029], [1.17, 1.486, 21.718], [1.496, 9.735, 19.405], [4.672, 8.207, 23.101], [10.001, 10.324, 19.91], [2.921, 9.5, 23.47], [8.171, 2.957, 23.097], [4.641, 1.972, 19.578], [9.889, 5.281, 19.896], [8.171, 4.215, 21.515], [6.426, 1.806, 23.526], [8.17, 8.208, 23.102], [9.919, 4.251, 23.472], [6.423, 0.371, 22.0], [3.122, 8.364, 19.299], [7.454, 2.864, 14.668], [1.09, 4.644, 15.767], [8.032, 10.068, 19.242], [5.889, 7.941, 15.715], [1.171, 2.959, 23.105], [4.501, 2.693, 14.926], [2.922, 5.621, 22.006], [9.916, 9.5, 23.473], [4.686, 6.726, 17.981], [5.282, 1.866, 17.586], [1.655, 7.307, 11.608], [9.91, 7.466, 14.619], [1.613, 0.573, 14.435], [0.587, 0.057, 17.501], [1.635, 2.704, 16.627], [5.923, 3.666, 14.821], [1.021, 5.456, 17.664], [3.803, 6.495, 13.566], [8.073, 3.217, 17.862]]}, "structure_after_r2SCAN": {"cell_angstrom": [10.5, 10.5, 29.0], "elements": "O O O O O O O O O O Si O O Si O Si O Si Si Si O O Si O Si Si O O O O O O O O O Si Si Si Si O O O O Si Si Si Si O O O O O O Si O Si Si Si O Si Si O O O Si O O O O O O O O O Hf O O Hf O O O O Hf Hf O Hf Hf O O O O O O O Hf Hf Hf O O O Hf O O O O Hf O O O O O Hf Hf O O O O Hf O O O Hf Hf O O Hf Hf O O O Hf O Hf O O Hf Hf O Hf O Hf O O O Rb Ge Rb O O Ge O O O", "tags": "111111010110011001101100110001111110100000001100101011010100010101000000212212122222111121121111122112211112221212222211212122112222211111212211111111111", "positions_angstrom": [[1.476, 4.6, 11.927], [6.172, 5.002, 13.491], [9.177, 9.871, 11.114], [1.088, 0.443, 10.589], [9.678, 5.417, 11.536], [9.847, 3.797, 13.5], [4.453, 9.65, 7.233], [9.959, 1.663, 15.285], [8.537, 1.467, 6.784], [8.324, 7.39, 10.828], [4.798, 5.417, 12.695], [7.376, 3.233, 5.471], [0.946, 4.693, 7.473], [2.562, 3.622, 12.691], [5.804, 0.298, 11.155], [6.876, 3.673, 9.394], [5.668, 2.308, 6.996], [6.782, 3.347, 17.738], [1.205, 2.068, 10.729], [7.638, 4.477, 6.512], [7.45, 4.81, 10.388], [6.992, 2.124, 9.838], [7.037, 1.801, 6.256], [3.736, 7.984, 9.292], [9.358, 3.073, 14.85], [10.245, 10.244, 10.001], [4.227, 7.091, 6.885], [0.634, 2.072, 7.064], [2.06, 8.692, 7.366], [0.373, 9.031, 15.509], [8.17, 6.232, 17.814], [4.718, 6.093, 11.188], [8.66, 1.094, 17.871], [10.297, 2.727, 11.226], [4.066, 4.021, 12.36], [10.15, 5.696, 7.496], [8.644, 8.571, 11.939], [1.544, 3.213, 7.802], [5.978, 0.838, 9.643], [6.539, 0.26, 5.879], [0.088, 8.867, 9.198], [5.784, 6.479, 8.861], [7.687, 3.846, 8.01], [4.573, 2.698, 8.122], [5.832, 9.427, 12.034], [4.988, 7.201, 10.064], [0.469, 8.68, 7.616], [9.09, 5.178, 6.371], [5.74, 8.372, 10.807], [5.279, 3.87, 9.036], [4.698, 9.296, 13.168], [10.352, 9.984, 6.841], [2.312, 2.194, 11.913], [10.725, 9.329, 17.104], [9.738, 0.863, 8.971], [10.417, 4.116, 12.07], [5.798, 6.813, 7.254], [8.688, 5.877, 10.383], [4.536, 1.378, 9.078], [9.944, 0.983, 7.371], [3.575, 8.362, 7.703], [7.296, 9.076, 12.67], [6.461, 5.6, 6.425], [2.138, 3.688, 14.202], [6.073, 9.755, 7.096], [6.219, 4.376, 16.55], [9.519, 5.755, 8.99], [6.605, 8.215, 6.944], [3.15, 3.108, 7.461], [6.627, 10.364, 8.511], [1.504, 2.949, 9.39], [10.481, 7.232, 7.099], [4.977, 1.83, 21.726], [9.847, 8.168, 12.941], [1.475, 8.551, 23.115], [1.472, 9.804, 21.532], [0.506, 2.996, 18.978], [6.724, 5.966, 22.015], [6.737, 6.326, 20.011], [1.477, 7.079, 21.728], [6.723, 4.591, 23.485], [8.471, 9.806, 21.532], [10.224, 5.968, 22.015], [4.977, 3.299, 23.117], [3.143, 8.25, 16.129], [1.467, 4.666, 19.389], [10.228, 2.194, 17.382], [6.893, 8.88, 18.756], [8.474, 7.082, 21.725], [2.978, 6.039, 19.789], [3.274, 0.885, 19.854], [1.478, 4.553, 21.535], [8.642, 7.343, 15.343], [6.652, 0.911, 19.93], [4.474, 8.005, 14.78], [2.925, 7.135, 17.884], [3.868, 3.46, 16.792], [3.226, 2.151, 23.543], [3.224, 4.592, 23.494], [3.39, 5.301, 16.329], [8.277, 5.093, 19.35], [10.22, 2.153, 23.542], [3.226, 7.403, 23.543], [6.423, 3.796, 19.278], [9.186, 9.075, 17.587], [7.594, 7.835, 16.991], [3.554, 3.471, 18.83], [6.724, 9.843, 23.491], [8.475, 1.834, 21.717], [4.975, 7.081, 21.724], [1.178, 8.467, 18.122], [10.222, 0.717, 22.016], [5.363, 7.883, 19.624], [6.723, 7.4, 23.542], [10.224, 7.402, 23.541], [4.981, 9.806, 21.53], [4.972, 4.554, 21.534], [3.224, 0.717, 22.015], [0.833, 6.412, 14.542], [10.039, 4.01, 16.028], [1.474, 1.829, 21.732], [1.786, 10.047, 19.419], [4.976, 8.55, 23.115], [10.298, 10.64, 19.91], [3.225, 9.844, 23.484], [8.475, 3.301, 23.111], [4.957, 2.286, 19.614], [10.19, 5.604, 19.898], [8.475, 4.558, 21.529], [6.729, 2.15, 23.54], [8.474, 8.551, 23.116], [10.223, 4.594, 23.487], [6.727, 0.714, 22.015], [3.401, 8.682, 19.3], [7.737, 2.996, 14.75], [1.402, 4.862, 15.752], [8.319, 10.347, 19.261], [6.117, 8.081, 15.672], [1.475, 3.302, 23.12], [4.769, 2.866, 14.97], [3.226, 5.964, 22.02], [10.22, 9.844, 23.488], [4.955, 7.024, 17.992], [5.61, 2.164, 17.62], [1.824, 7.362, 11.78], [10.14, 7.66, 14.642], [2.083, 0.763, 14.69], [0.865, 0.312, 17.472], [1.988, 2.957, 16.624], [6.207, 3.804, 14.828], [1.327, 5.717, 17.641], [3.988, 6.448, 13.618], [8.386, 3.522, 17.894]]}, "run_times": ["melt and quench of 2 cells with the learned potential PET-MAD, 64 runs (153 atoms): 1,929 to 5,661 s each on 4 vCPUs (AMD EPYC, Intel Xeon).", "r²SCAN relaxation, 128 runs (153 atoms): 96 to 841 s each on 16 vCPUs (AMD EPYC, Intel Xeon).", "HSE06 single point, 4 runs (153 atoms): 446 to 728 s each on 16 vCPUs (AMD EPYC, Intel Xeon)."]}